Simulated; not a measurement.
{"formula": "Cr3Pd13", "space_group": "Amm2", "property": "altermagnetism and spin splitting", "method": {"name": "r²SCAN", "program": "dft", "known_error": "Its classing of a given order agreed with a second analysis for all 137 antiferromagnets in our tests, so it is as sure as the calculated order and structure."}, "notes": ["The remaining notes are on the crystal's structure and ground state.", "r²SCAN puts the magnetic metals Cr, Fe and Co too low in energy beside many of their compounds, so one that has been made can seem unstable, most of all where that element is among its competing phases.", "r²SCAN can give a metal moments that are too large, or that the real one lacks, and can choose the wrong order."], "structure": {"cell": {"a": 7.823, "b": 7.673, "c": 7.871}, "sites": [["Cr", "2a", 0, 0, 0], ["Cr", "4c", 0.254, 0, 0.2647], ["Pd", "2a", 0, 0, 0.5091], ["Pd", "2b", 0.5, 0, 0.0128], ["Pd", "2b", 0.5, 0, 0.5118], ["Pd", "4c", 0.2465, 0, 0.7593], ["Pd", "4d", 0, 0.2387, 0.2567], ["Pd", "4e", 0.5, 0.2458, 0.2617], ["Pd", "8f", 0.2464, 0.2444, 0.0111]], "relaxed_in": "r²SCAN", "starting_structure": "a calculated one from the Alexandria database"}, "values": {"is_altermagnet": false, "largest_spin_moment_within_a_sphere_μB": 3.26}, "ground_state": {"method": "r²SCAN", "program": "dft", "energy_above_hull_meV_per_atom": 11, "magnetic_order": "antiferromagnetic"}, "notes_on_the_results": {"notes": ["In the calculated order, spins are opposed in all of the Cr1–Cr2 pairs at 2.88 Å and in all of the Cr2–Cr2 pairs at 3.85 Å. An element's sites are numbered as they come in the structure. The real crystal's pattern can be another.", "It isn't an altermagnet, since a translation takes one spin's atoms to the other's, which makes the two spins' bands the same at every k-point. None of the orders that were searched is one."]}}